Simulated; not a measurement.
{"formula": "FrPb2F5", "space_group": "I4/mmm", "property": "spin–orbit splittings at the band edges", "method": {"name": "r²SCAN with spin–orbit coupling", "program": "dft", "known_error": "In our tests on 11 semiconductors with no atom heavier than tellurium, r²SCAN's split-off energies were typically 5% under the measured ones (in Carrier and Wei, arXiv:cond-mat/0403409), while its gaps are usually too narrow, and its spin splittings have had only one test against measurement (Sakano et al., arXiv:1205.3005)."}, "notes": ["The bands, and so the gap, were made self-consistent with spin–orbit coupling, with no atom moved.", "The crystal has an inversion, which with time reversal keeps every level twofold, so no band's spins are split.", "Coordinates of k are in the reciprocal axes of the conventional cell.", "The remaining notes are on the crystal's structure and ground state.", "Nearly all the compounds of Fr from which the hull is built are copies of like elements' compounds, so a missing competing phase is likelier than usual.", "Without spin–orbit coupling, the gap in r²SCAN+rVV10 of a halide of Tl or Pb is typically about 10% too narrow.", "With spin–orbit coupling a gap in r²SCAN+rVV10 is usually too narrow, so it needn't be nearer the real one than the gap without."], "values": {"r²SCAN_gap_without_the_coupling_eV": 4.08, "r²SCAN_gap_with_the_coupling_eV": 3.52, "valence_top_at": "zone-boundary point k = (0.5, 0.5, 0)", "conduction_bottom_at": "zone-boundary point k = (0.5, 0.5, 0)", "valence_spin_splitting_meV": 0, "valence_spin_splitting_coefficient_α_eV_Å": 0, "conduction_spin_splitting_meV": 0, "conduction_spin_splitting_coefficient_α_eV_Å": 0}, "structure": {"cell": {"a": 4.732, "c": 13.626}, "sites": [["Fr", "2a", 0, 0, 0], ["Pb", "4e", 0, 0, 0.3286], ["F", "2b", 0, 0, 0.5], ["F", "8g", 0, 0.5, 0.1432]], "relaxed_in": "r²SCAN+rVV10", "starting_structure": "a guess, made by putting other elements into another crystal's structure, with its cell estimated from like compounds, by learned potentials and a fit to DFT's volumes"}, "ground_state": {"method": "r²SCAN+rVV10", "program": "dft", "energy_above_hull_meV_per_atom": 25, "magnetic_order": "none"}, "notes_on_the_results": {"notes": ["Without the coupling, neither edge is a threefold level that lies clear of the other bands, so no split-off energy is given."]}, "run_times": {"this_property": ["r²SCAN single point, 2 runs (8 atoms): 7 s (75 k-points) and 11 s (243 k-points) on 4 vCPUs (Intel Xeon).", "r²SCAN single point with band energies, 2 runs (8 atoms, 75 k-points): 8 s (bands at 4 k-points) and 13 s (bands at 55 k-points) on 4 vCPUs (Intel Xeon).", "r²SCAN+SOC single point with band energies (8 atoms, 75 k-points, with a search for the band edges over many further k-points): 47 s on 16 vCPUs (Intel Xeon).", "Together these used 15 vCPU-minutes."]}}